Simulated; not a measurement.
{"fragment": "CCH2CHC", "formula": "C4H3", "face": "Rh(211)", "about": "Part of a network of reactions for the thermal atomic layer deposition of Rh on itself. The slab was cut from the crystal at rev-vdW-DF2's lattice (a = 3.811 Å), and is 8.4 Å thick, with its lowest 50% of atoms held. It has (111) terraces three atoms wide, between (100) steps. In rev-vdW-DF2's tests of this slab with Cl, CO and an adatom, a finer k-mesh than the energies' moved an energy of adsorption by up to 0.02 eV (1.3%), a wider cell (where the site was the same) by 0.006 eV (0.4%), and more held layers by 0.03 eV (1.7%), where the percentages are of those energies' mean size. The clean slab has no moment in rev-vdW-DF2, but r²SCAN+rVV10 has a magnetic state that is 2 meV an atom lower, which isn't used.", "method": "Plane-wave PAW DFT. rev-vdW-DF2 made the structures and vibrations, from starts that learned potentials proposed, and r²SCAN+rVV10, optB88-vdW and RPBE are single points on those structures. optB88-vdW is close kin to rev-vdW-DF2, so their agreement shows little, and RPBE has no dispersion, so it binds large fragments too weakly. A star marks what is adsorbed. Each fragment is alone in its cell on a clean face, where a film that grows is crowded and rough. Energies are electronic, with no zero-point energy unless they say so. The slab is Rh72, with its lowest 36 atoms held, in a cell of 1.07 nm² by 25 Å, with a dipole correction. Its k-mesh is 2×2 shifted for structures and 3×3 for energies, which are extrapolated from a Gaussian smearing of 0.2 eV. Each energy had a search for lower electronic states. rev-vdW-DF2's also tested for a magnet, and the other methods have spin only where it found one. Free molecules and solids were relaxed in rev-vdW-DF2 too, in cells and meshes of their own, and each method has one cutoff for them and the slab. Atoms count as bonded within 1.22 times the sum of their covalent radii plus 0.1 Å, and hollows of different stacking aren't told apart. Wavenumbers are with the slab held still, so by the reduced mass the stretch of a bond to one of its atoms is too low, by up to about half where that atom is much the lighter.", "search": "The learned potential PET-MAD relaxed 112 starts, which were made by docking it at random sites. It then tried 64 changes to the lowest. Another learned potential relaxed 144 more starts. DFT relaxed 5 of the proposed structures.", "known_errors": ["Against 9 binding energies of H, O and small molecules on Ru, Rh and Ir, derived from measurements, the mean absolute error was 0.33 eV (29% of the mean size) in rev-vdW-DF2, 0.49 (43%) in r²SCAN+rVV10, 0.33 (29%) in optB88-vdW and 0.29 (25%) in RPBE. In rev-vdW-DF2, all of them were too strong. RPBE's error is mostly that of NH₃ and two alkanes, which it binds too weakly or not at all. In rev-vdW-DF2, 7 differences between them of over 0.2 eV (0.61 on average) were 25% off, and 100% had the right sign. So rev-vdW-DF2 missed our pass mark (0.2 eV and 25%, with differences under 50% off and 85% right in sign). Trends between faces are barely tested. No measured case had a halogen, a precursor or a large ligand, or was on Mo or a compound.", "A random 75 early fragments were searched again, about three times as hard and from another seed. In rev-vdW-DF2 that found a state over 0.1 eV lower (3% of a mean formation energy) in 6 of them, by at most 0.8 eV. The larger ones among them had had about 50 to 65 starts on PET-MAD, where later ones have 112."], "first_starts_that_became_something_else_on_PET-MAD": {"cyclo[CCH(C)CH2]*": 3, "CCH2CC* + H*": 1, "cyclo[CCCH2CH]*": 1}, "formation_energy_eV": {"reaction": "4 CH4(g) → CCH2CHC* + 6.5 H2(g)", "rev-vdW-DF2": 3.46, "r²SCAN+rVV10": 3.74, "optB88-vdW": 3.63, "RPBE": 5.05, "range": "1.59 eV, 40% of their mean size (0.28 eV without RPBE)", "signs": "agree"}, "in_rev-vdW-DF2": {"bonded": "C to 3 Rh (×2); C to 1 Rh", "bonds_to_the_slab_Å": {"C1–Rh(s)": [1.92, 2.0, 2.23], "C2–Rh(s)": [2.19], "C7–Rh(s)": [1.93, 1.97, 2.02]}, "own_bonds_Å": {"C1–C2": 1.41, "C2–H3": 1.1, "C2–C4": 1.51, "C4–H5": 1.11, "C4–H6": 1.1, "C4–C7": 1.5}, "bader_charge_e": -0.52, "bader_charges_e": {"C1": -0.33, "C2": -0.07, "H3": 0.06, "C4": 0.06, "H5": 0.04, "H6": 0.04, "C7": -0.32}, "work_function_eV": {"clean": 5.15, "with_it": 4.71}, "d_band_centre_of_the_bonded_atoms_when_clean_eV": -1.78, "largest_move_of_a_slab_atom_Å": 0.24, "wavenumbers_cm-1": "186 222 316 329 360 389 452 590 681 771 880 925 1065 1102 1137 1218 1336 1382 2887 2936 2987", "poses_and_their_eV_above_it_on_the_structures_mesh": [["C to 3 Rh (×2); C to 1 Rh", 0.0], ["C to 3 Rh; C to 1 Rh; C to 4 Rh", 0.08], ["C to 4 Rh; C to 1 Rh; C to 3 Rh", 0.14], ["C to 2 Rh; C to 1 Rh; C to 3 Rh", 0.29], ["C to 3 Rh (×2); C to 1 Rh", 0.33]], "structure_Å": "C1 0.00 0.00 0.45; C2 -0.65 0.70 1.49; H3 -0.85 0.16 2.42; C4 -0.47 2.20 1.61; H5 0.33 2.44 2.33; H6 -1.40 2.68 1.96; C7 -0.12 2.71 0.24; Rh(s) 1.22 0.04 -1.14; Rh(s) -2.20 0.01 0.09; Rh(s) -0.18 -1.86 0.02; Rh(s) -0.85 1.75 -1.38; Rh(s) -0.52 4.37 -0.66; Rh(s) 1.65 2.62 -0.62"}, "run_times": ["a search for a fragment's poses with the learned potential PET-MAD (79 atoms): 393 s on 16 vCPUs (AMD EPYC).", "relaxations with a learned potential, and not DFT (79 atoms): 24 s on one shared H100.", "rev-vdW-DF2 relaxation of a slab, 6 runs (72 to 79 atoms): 34 to 104 s each on 16 vCPUs (AMD EPYC).", "rev-vdW-DF2 single point on a slab, with a search for lower electronic states, 4 runs (72 to 79 atoms): 25 to 1,105 s each on 16 vCPUs (AMD EPYC, Intel Xeon).", "r²SCAN+rVV10 single point on a slab, with a search for lower electronic states, 2 runs (72 to 79 atoms): 122 to 160 s each on 16 vCPUs (AMD EPYC).", "optB88-vdW single point on a slab, with a search for lower electronic states, 2 runs (72 to 79 atoms): 38 to 135 s each on 16 vCPUs (AMD EPYC, Intel Xeon).", "RPBE single point on a slab, with a search for lower electronic states, 2 runs (72 to 79 atoms): 29 to 66 s each on 16 vCPUs (AMD EPYC).", "rev-vdW-DF2 force constants of an adsorbate by finite differences in the DFT code, 2 runs (79 atoms): 311 to 1,026 s each on 16 vCPUs (AMD EPYC, Intel Xeon)."]}